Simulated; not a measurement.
{"material": "Fm-3m TaC(100) on Fd-3m LaMg₂(100)", "family": "joints between two conductors", "design": {"substrate": "LaMg2", "film": "TaC", "fit": 1}, "method": "One abrupt interface between two stoichiometric slabs in vacuum, at 0 K, with the film strained to the substrate. Indices are on the axes of each space group's standard setting. Each crystal was relaxed beforehand in r²SCAN+rVV10 in VASP. The learned potential PET-MAD ranked its faces and endings, and with D3 chose the arrangement, and but for magnetic metals and some other magnets set the film's thinning and inner displacements and each slab's far face, which DFT holds as they are. r²SCAN+rVV10 in our DFT code (PAW, 480 eV, dipole correction) relaxed up to 6 Å on each side of the interface, and the same atoms of each slab alone, for up to three pairs of endings. The values are those of the pair with the highest work of separation less the cost of its two cuts, which is the potential's less what the bare slabs gain in DFT.", "check_against_measurements": {"summary": "The works were compared with published values for 30 pairs. The 6 pairs of solid elements, whose values rest on estimated surface energies, were 0.27 J/m² off (root mean square), but the 24 of a metal on a carbide, nitride or boride, mostly measured as liquid drops and then raised by 28% (the median by which the solid metals' calculated surface energies exceed their liquids' measured surface tensions), were 1.3 J/m² too high on average, and their differences hardly beat predicting none (1.15 against 1.26 J/m²). The work functions of 41 faces, nearly all of elements, were 0.31 eV off, and 0.11 eV too low on average. Works between other compounds, and the distance, are unchecked. About a fifth of the library was added after this comparison: most of its magnets, ordered alloys and semimetals, every crystal of over 24 atoms, and those with Pr, Nd or a noble gas.", "properties": {"work of separation": {"bar": "missed, with an error in a change of 1.18 J/m², against a bar of 0.45 and 1.44 for predicting no change", "least_change_taken_as_resolved": "1.45 J/m²"}, "contact potential": {"bar": "missed, with an error in a change of 0.41 eV, against a bar of 0.30 and 0.82 for predicting no change", "least_change_taken_as_resolved": "0.45 eV"}}}, "warnings": ["Nothing tests how far the two crystals would react in time, or whether this interface could be grown. Other faces, endings or oxygen contents can give very different values."], "substrate": {"formula": "LaMg2", "space_group": "Fd-3m", "lattice_lengths_A": [8.759, 8.759, 8.759], "face": "(100)", "cells_in_the_ending": 1, "outer_planes_before_relaxing": "Mg₂, La at 1.1 Å, Mg₂ at 2.2 Å", "on_the_relaxed_bare_face": "each element's outermost atom lies at a depth of 0.0 Å for Mg and 1.0 Å for La", "bare_work_function_eV": 3.53}, "film": {"formula": "TaC", "space_group": "Fm-3m", "lattice_lengths_A": [4.455, 4.455, 4.455], "face": "(100)", "cells_in_the_ending": 1, "outer_planes_before_relaxing": "TaC, TaC at 2.2 Å", "on_the_relaxed_bare_face": "each element's outermost atom lies at a depth of 0.0 Å for C and 0.2 Å for Ta", "note": "The lattice lengths are the unstrained crystal's, and the bare levels the strained film's.", "bare_work_function_eV": 3.64}, "fit": "4 cells of TaC(100) on 1 of LaMg₂(100), with [01-1] along [011], in 38.4 Å² and 66 atoms; the film is strained by −1.7% and −1.7% in the plane and +0.6% along its normal", "values": {"work_of_separation_J_per_m2": 2.03, "shortest_distance_across_A": 2.21, "contact_potential_eV": 0.11}, "standard_errors": {}, "definitions": {"work_of_separation_J_per_m2": "The energy to part the interface into two relaxed slabs, with the film still strained.", "shortest_distance_across_A": "The shortest distance between an atom of the substrate and one of the film.", "contact_potential_eV": "The film's work function less the substrate's, on the bare faces that join."}, "search": ["the learned potential PET-MAD, with D3's dispersion, relaxed 30 placings of 3 pairs of endings, and has a work of separation of 2.12 J/m² for this one", "LaMg₂ ends, before relaxing and in one cell of its face, in Mg₂, La at 1.1 Å, Mg₂ at 2.2 Å", "TaC ends, before relaxing and in one cell of its face, in TaC, TaC at 2.2 Å"], "other_endings": ["in the same DFT with LaMg₂ ending in La, Mg₂ at 1.1 Å, La at 2.2 Å, which ranks 0.19 J/m² behind: contact potential +0.70 eV and work of separation 1.85 J/m², with a bare work function of 2.94 eV for LaMg₂ and C–Mg nearest across (its joined cell's furthest atom, of La, moved 0.97 Å)", "in the same DFT with LaMg₂ ending in Mg, La at 1.1 Å, Mg₂ at 2.2 Å (the cut goes through a plane of Mg₂, and leaves it partly filled, with Mg), which ranks 0.45 J/m² behind: contact potential +0.41 eV and work of separation 1.65 J/m², with a bare work function of 3.23 eV for LaMg₂ and C–Mg nearest across (its joined cell's furthest atom, of Mg, moved 0.88 Å)"], "bonding": "shortest distance across 2.21 Å (C–Mg, the film's atom first); contacts within 1.17 times their covalent radii and 0.7 Å of both atoms' shortest: C–Mg 5.2 per nm² at 2.21 Å, C–La 5.2 per nm² at 3.02 Å, Ta–La 5.2 per nm² at 3.29 Å", "structure": {"cell_A": [[6.193, 0.0, 0.0], [0.0, 6.193, 0.0], [0.0, 0.0, 38.4]], "symbols": "La Mg Mg La Mg Mg La Mg Mg La Mg Mg La Mg Mg La Mg Mg Ta C Ta C Ta C Ta C Ta C Ta C Ta C Ta C Ta C Ta C Ta C Ta C Ta C Ta C Ta C Ta C Ta C Ta C Ta C Ta C Ta C Ta C Ta C Ta C", "substrate_atoms": 18, "positions_from_the_learned_potential_A": [[3.1, 3.09, 6.82], [4.66, 6.19, 7.58], [1.53, 6.19, 7.59], [6.19, 3.09, 8.64], [3.1, 1.55, 9.78], [3.1, 4.64, 9.78], [6.19, 0.0, 10.86], [1.55, 3.1, 11.93], [4.65, 3.1, 11.93], [3.1, 0.0, 13.03], [0.0, 4.64, 14.13], [0.0, 1.56, 14.13], [3.1, 3.1, 15.09], [4.65, 0.0, 16.22], [1.55, 0.0, 16.22], [0.01, 3.1, 17.65], [3.11, 1.61, 18.15], [3.11, 4.58, 18.15], [3.11, 4.64, 31.34], [4.66, 6.19, 31.58], [1.56, 6.19, 29.19], [3.11, 4.64, 29.27], [3.11, 4.64, 27.01], [1.56, 3.09, 27.01], [1.56, 6.19, 24.77], [3.11, 4.64, 24.8], [3.11, 4.66, 22.58], [1.54, 6.19, 22.5], [1.52, 6.19, 20.37], [3.11, 4.65, 20.31], [0.01, 4.64, 31.34], [1.56, 6.19, 31.58], [4.65, 6.19, 29.19], [0.01, 4.64, 29.27], [0.01, 4.64, 27.01], [4.66, 3.09, 27.01], [4.66, 6.19, 24.77], [0.01, 4.64, 24.77], [0.0, 4.64, 22.53], [4.66, 6.19, 22.5], [4.69, 6.19, 20.37], [0.01, 4.62, 20.15], [3.11, 1.55, 31.34], [4.66, 3.09, 31.58], [1.56, 3.09, 29.19], [3.11, 1.54, 29.27], [3.11, 1.54, 27.01], [1.56, 6.19, 27.01], [1.56, 3.09, 24.79], [3.11, 1.54, 24.8], [3.11, 1.53, 22.58], [1.57, 3.09, 22.58], [1.58, 3.09, 20.48], [3.11, 1.54, 20.31], [0.01, 1.55, 31.34], [1.56, 3.09, 31.58], [4.65, 3.09, 29.19], [0.01, 1.54, 29.27], [0.01, 1.54, 27.01], [4.66, 6.19, 27.01], [4.66, 3.09, 24.79], [0.01, 1.54, 24.77], [0.01, 1.55, 22.53], [4.64, 3.09, 22.57], [4.64, 3.1, 20.48], [0.01, 1.57, 20.16]], "relaxed_positions_A": [[3.1, 3.09, 6.82], [4.66, 6.19, 7.58], [1.53, 6.19, 7.59], [6.19, 3.09, 8.64], [3.1, 1.55, 9.78], [3.1, 4.64, 9.78], [6.19, 0.0, 10.86], [1.55, 3.1, 11.93], [4.65, 3.1, 11.93], [3.1, 0.0, 13.03], [0.0, 4.64, 14.17], [0.0, 1.56, 14.17], [3.1, 3.1, 15.14], [4.65, 0.0, 16.3], [1.55, 0.0, 16.3], [0.0, 3.1, 17.75], [3.1, 1.6, 18.3], [3.1, 4.59, 18.3], [3.11, 4.65, 31.56], [4.65, 6.2, 31.79], [1.55, 6.19, 29.41], [3.1, 4.65, 29.49], [3.1, 4.64, 27.23], [1.55, 3.1, 27.23], [1.55, 6.19, 24.96], [3.1, 4.65, 25.01], [3.1, 4.65, 22.76], [1.55, 6.19, 22.71], [1.53, 6.19, 20.58], [3.1, 4.65, 20.51], [0.01, 4.65, 31.56], [1.56, 6.2, 31.79], [4.65, 6.19, 29.41], [0.01, 4.65, 29.49], [0.01, 4.64, 27.23], [4.65, 3.1, 27.23], [4.65, 6.19, 24.96], [0.01, 4.65, 25.01], [0.01, 4.64, 22.76], [4.65, 6.19, 22.71], [4.68, 6.19, 20.58], [0.0, 4.63, 20.35], [3.11, 1.55, 31.56], [4.65, 3.1, 31.79], [1.55, 3.1, 29.41], [3.1, 1.55, 29.49], [3.1, 1.55, 27.23], [1.55, 6.19, 27.23], [1.55, 3.1, 24.95], [3.1, 1.54, 25.01], [3.1, 1.54, 22.76], [1.56, 3.1, 22.75], [1.56, 3.1, 20.65], [3.1, 1.54, 20.51], [0.01, 1.55, 31.56], [1.56, 3.1, 31.79], [4.65, 3.1, 29.41], [0.01, 1.55, 29.49], [0.01, 1.55, 27.23], [4.65, 6.19, 27.23], [4.65, 3.1, 24.95], [0.01, 1.55, 25.01], [0.01, 1.56, 22.76], [4.65, 3.1, 22.75], [4.64, 3.1, 20.65], [0.0, 1.57, 20.35]], "largest_force_eV_per_A": 0.052}, "run_times": ["structure search with the learned potential PET-MAD and D3 (66 atoms): 112 s on 16 vCPUs (Intel Xeon).", "r²SCAN+rVV10 relaxation of a slab in our DFT code, 7 runs (18 to 66 atoms): 27 to 467 s each on 16 vCPUs (AMD EPYC, Intel Xeon).", "r²SCAN+rVV10 single point of a slab in our DFT code, 7 runs (18 to 66 atoms): 16 to 147 s each on 16 vCPUs (AMD EPYC, Intel Xeon)."]}